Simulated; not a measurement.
{"formula": "DyCo4B4", "space_group": "P4_2/nmc", "property": "Bader charges", "method": {"name": "r²SCAN, with Bader's analysis of the density", "program": "our DFT code", "known_error": "In our tests on ten compounds of lanthanides with 4f in the core, our DFT code's charge on the lanthanide was 0.03 to 0.08 e higher than VASP's, and no other element's differed by more."}, "notes": ["A Bader charge is not an oxidation state: in a salt it's usually smaller, and in an alloy it also counts how the atoms share the space.", "Our own script averages the atoms' charges, and gives any maximum of the density on a bond between two like atoms of a non-metal or metalloid to those atoms.", "Electrons between the atoms, as in an electride, count as an atom's unless the density has a maximum there.", "The remaining notes are on the crystal's structure and ground state.", "A real form can lie above another if it is made at high pressure or temperature. DFT can also misrank two forms, as r²SCAN puts rutile above anatase, and hcp Co above bcc.", "Dy is calculated as trivalent, with its 4f electrons held in the core, so their moment and levels are left out. Its PAW file is pslibrary's, regenerated with an added f projector that was set by agreement with VASP.", "r²SCAN puts the magnetic metals Cr, Fe and Co too low in energy beside many of their compounds, so one that has been made can seem unstable, most of all where that element is among its competing phases.", "r²SCAN can give a metal moments that are too large, or that the real one lacks, and can choose the wrong order."], "caution": "The crystal's structure or ground state is in some doubt; see the notes after the results.", "values": {"mean_charges_e": {"Dy": 1.68, "Co": 0.01, "B": -0.43}, "mean_basin_volumes_Å3": {"Dy": 13.2, "Co": 10.1, "B": 8.1}}, "structure": {"origin_choice": 2, "cell": {"a": 4.99, "c": 6.92}, "sites": [["Dy", "2a", 0.75, 0.25, 0.75], ["Co", "8g", 0.25, 0.5043, 0.6156], ["B", "8g", 0.25, 0.0744, 0.9097]], "relaxed_in": "r²SCAN", "starting_structure": "a calculated one from the Materials Project"}, "ground_state": {"method": "r²SCAN", "program": "our DFT code", "energy_above_hull_meV_per_atom": 11, "magnetic_order_without_4f_moments": "antiferromagnetic", "kind_of_order_is_decided_in_this_method": false}, "notes_on_the_results": {"notes": ["The remaining notes are on the crystal's structure and ground state.", "The crystal lies 11 meV per atom above another structure of this formula, one built by analogy with a form of SmCo₄B₄, in space group P4_2/n.", "The magnetic order is undecided, since the lowest states are too close to rank with confidence.", "In its magnetic order, a distortion strains the crystal by up to 0.5% and shifts atoms by up to 0.05 Å, which is averaged out in the structure that is given."]}, "run_times": {"this_property": ["Our DFT code, r²SCAN single point with Bader charges (36 atoms, 256 k-points, spin-polarised): 3.0 min on 16 vCPUs (AMD EPYC)."]}}